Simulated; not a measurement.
{"formula": "FrNiI3", "space_group": "P6_3/mmc", "property": "effective masses", "method": {"name": "r²SCAN+U+rVV10 without spin–orbit coupling or phonons, as the bare bands' conductivity masses, averaged over each edge's carriers at 300 K", "program": "The DFT code and BoltzTraP2 26.3.1", "known_error": "We have no test on magnets or on bands as narrow as its electrons', whose masses depend strongly on the functional and the U, and whose real carriers often hop as small polarons."}, "notes": ["A carrier's mass is the harmonic mean over directions.", "The distance to the next band is the least at one k-point, among the states within 0.1 eV of the edge.", "The masses are averaged over magnetic domains.", "Spin–orbit coupling on its heavy atoms can change the masses markedly.", "The moments are held in their order, which a real crystal may have lost at 300 K. Another order, even of nearly the same energy, can halve or double a heavy mass.", "These masses can depend strongly on the U, and with the same U two codes differed by a quarter in one of our tests. Real carriers in such a crystal may hop as small polarons, which are left out.", "The remaining notes are on the crystal's structure and ground state.", "Nearly all the compounds of Fr from which the hull is built are copies of like elements' compounds, so a missing competing phase is likelier than usual.", "In our tests on five chlorides and bromides, the gap in r²SCAN with a U was up to 1.5 eV too narrow.", "With spin–orbit coupling a gap in r²SCAN+U+rVV10 is usually too narrow, so it needn't be nearer the real one than the gap without.", "r²SCAN+U+rVV10 can choose the wrong magnetic order, or give one to a crystal that really has none."], "caution": "The crystal's structure or ground state is in some doubt; see the notes after the results.", "structure": {"cell": {"a": 8.059, "c": 6.717}, "sites": [["Fr", "2c", "1/3", "2/3", 0.25], ["Ni", "2a", 0, 0, 0], ["I", "6h", 0.8413, 0.6826, 0.25]], "relaxed_in": "r²SCAN+U+rVV10 (U = 2.4 eV on Ni)", "starting_structure": "a guess, made by putting other elements into another crystal's structure, with its cell estimated from like compounds, by learned potentials and a fit to DFT's volumes"}, "values": {"electron_mass_mₑ": 4.5, "electron_masses_by_direction_mₑ": {"in the ab plane": 3.6, "along c": 9.6}, "electron_density_of_states_mass_mₑ": 5.2, "effective_density_of_conduction_states_at_300_K_per_cm3": 3e+20, "distance_to_the_next_conduction_band_of_its_spin_eV": 0.0, "hole_mass_mₑ": 1.3, "hole_masses_by_direction_mₑ": {"in the ab plane": 1.2, "along c": 1.6}, "hole_density_of_states_mass_mₑ": 1.2, "effective_density_of_valence_states_at_300_K_per_cm3": 3.2e+19, "distance_to_the_next_valence_band_of_its_spin_eV": 0.04}, "ground_state": {"method": "r²SCAN+U+rVV10", "program": "dft", "energy_above_hull_meV_per_atom": 0, "magnetic_order": "antiferromagnetic"}, "notes_on_the_results": {"notes": ["The magnetic cell is twice as large as the crystal's primitive cell. That folds the bands, so the next band can be the same one, brought from another wavevector.", "The remaining notes are on the crystal's structure and ground state.", "The ground state's band edges weren't searched for again with spin–orbit coupling, so its gap with that may be too wide."]}, "run_times": {"this_property": ["r²SCAN+U+rVV10 single point with band energies, 6 runs (20 atoms, 108 k-points, spin-polarised): from 3.5 min (bands at 24 k-points) to 17 min (bands at 320 k-points) on 16 vCPUs, summing to 57 min.", "BoltzTraP2, band interpolation and Boltzmann transport (20 atoms, 28 bands, 617 irreducible k-points): 30 s on 4 vCPUs (AMD EPYC).", "Together these used 15 vCPU-hours."]}}